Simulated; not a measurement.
{"formula": "Ba2ZnP2", "space_group": "Cmc2_1", "property": "relaxed structure and formation energy", "method": {"name": "r²SCAN+rVV10", "program": "dft"}, "notes": ["A learned potential took the relaxation's first steps, and DFT finished it. No distortion of lower symmetry was looked for, except any that an order of spins or orbitals brings, so the crystal may be unstable against one.", "The hull is built from a list of measured and predicted phases of these elements, in the same method. Most of those were relaxed by a learned potential and then loosely by DFT, which in a few left the potential's cell as it was.", "A label such as Ba1 counts that element's sites, in the structure's order.", "The formation energy is relative to bcc Ba, hcp Zn and black P (measured enthalpies usually start from red P or else from white P, which lies higher)."], "caution": "Some of these results are doubtful; see the notes after them.", "values": {"formation_energy_eV_per_atom": -1.083, "energy_above_hull_meV_per_atom": 31, "cohesive_energy_eV_per_atom": 3.73, "band_gap_eV": 0.27, "gap_is_direct": false, "least_direct_gap_eV": 0.74, "density_g_per_cm3": 4.52, "volume_Å3_per_atom": 29.56, "magnetic_order": "none", "dimensions_of_bonding": 3, "is_polar": true, "nearest_neighbours_Å": {"Zn–P": 2.39, "Ba–P": 3.2}, "neighbours": {"Ba1": "5 P (1 at 3.20, 2 at 3.22 and 2 at 3.27 Å) [BaP₅ square pyramid; 1 more P at 3.80 Å]", "Ba2": "5 P (2 at 3.22, 1 at 3.23 and 2 at 3.26 Å) [distorted BaP₅ square pyramid]", "Zn": "3 P (1 at 2.39 and 2 at 2.44 Å) [ZnP₃ trigonal plane]", "P1": "2 Zn at 2.44 Å (122° apart) and 4 Ba (1 at 3.20, 1 at 3.23 and 2 at 3.26 Å)", "P2": "1 Zn at 2.39 Å and 6 Ba (4 at 3.22 and 2 at 3.27 Å)"}, "shortest_distances_of_other_pairs_Å": {"Ba–Zn": 3.48}, "lowest_mixture_of_other_formulas": [{"formula": "Ba5P4", "space_group": "Cmce", "share_of_atoms": 0.586, "formation_energy_eV_per_atom": -1.291, "structure_is_from": "the Materials Project"}, {"formula": "BaZn2P2", "space_group": "Pnma", "share_of_atoms": 0.349, "formation_energy_eV_per_atom": -0.853, "structure_is_by_analogy": true}, {"formula": "BaZn13", "space_group": "Fm-3c", "share_of_atoms": 0.065, "formation_energy_eV_per_atom": -0.219, "structure_is_from": "the Materials Project"}], "energy_above_that_mixture_meV_per_atom": -14}, "structure": {"cell": {"a": 4.266, "b": 17.926, "c": 7.732}, "sites": [["Ba", "4a", 0, 0.0306, 0], ["Ba", "4a", 0, 0.2094, 0.3133], ["Zn", "4a", 0, 0.3827, 0.0971], ["P", "4a", 0, 0.1599, 0.7154], ["P", "4a", 0, 0.4253, 0.8046]], "relaxed_in": "r²SCAN+rVV10", "before_relaxation": {"source": "a calculated one from the Open Quantum Materials Database", "space_group": "Cmc2_1", "cell": {"a": 4.304, "b": 17.995, "c": 7.86}, "sites": [["Ba", "4a", 0, 0.0307, 0], ["Ba", "4a", 0, 0.2098, 0.321], ["Zn", "4a", 0, 0.3828, 0.0979], ["P", "4a", 0, 0.16, 0.7166], ["P", "4a", 0, 0.4251, 0.8058]]}}, "notes_on_the_results": {"notes": ["With a gap as narrow as this crystal's, r²SCAN+rVV10 can put the wrong valley lowest, as it does in Ge.", "Through its 5 P, Ba1 shares edges with 6 Ba, and corners with 11 Ba (Ba–P–Ba 111 to 150°) and 6 Zn. Through its 5 P, Ba2 shares edges with 4 Ba and 3 Zn, and corners with 11 Ba (Ba–P–Ba 92 to 150°) and 2 Zn. Through its 3 P, Zn shares edges with 3 Ba, and corners with 8 Ba and 2 Zn (Zn–P–Zn 122°).", "The crystal lies 31 meV per atom above another structure of this formula, one built by analogy with a form of Ba₂ZnAs₂, in space group Ibam. That structure has a formation energy of −1.114 eV per atom and 28.2 Å³ per atom, and is listed with 10 atoms in its primitive cell. On its own mesh of k-points, that structure's gap is 0.8 eV in r²SCAN+rVV10 (a full calculation, which looks between those k-points, may find it up to 1 eV narrower, or closed).", "No moments survive from a start with parallel spins.", "The band gap is indirect, from Γ to a point near k = (0.45, 1, 0). The least direct gap lies at Γ. Here k is in the reciprocal axes of the conventional cell.", "In r²SCAN+rVV10, a gap as narrow as this crystal's is often half the real one, or less."], "on_the_method": {"known_error": "On compounds with a large volume per atom in our tests, it missed measured formation enthalpies by 0.06 eV per atom and volumes by 1.7% on average. Its competing phases and elements may have used any of our builds. Put on one zero, their energies agreed within 0.13 meV per atom in nine of ten, but about one magnetic run in fifty ended in another state."}}, "run_times": {"relaxation_and_ground_state": ["The learned potential PET-MAD, first guess at the structure, which DFT may not use (10 atoms): 12 s on 4 vCPUs (AMD EPYC).", "r²SCAN+rVV10 single point, 5 runs (10 atoms): from 10 s (48 k-points, light settings) to 23 s (160 k-points) on 4 vCPUs (AMD EPYC), summing to 86 s.", "r²SCAN+rVV10 relaxation (10 atoms, 60 k-points, 5 steps): 10 s on 16 vCPUs (AMD EPYC).", "r²SCAN+rVV10 single point with band energies (10 atoms, 80 k-points, bands at 96 k-points): 17 s on 16 vCPUs (AMD EPYC).", "r²SCAN+rVV10 single point with band energies, 2 runs (10 atoms, 80 k-points): 15 s (bands at 7 k-points) and 22 s (bands at 17 k-points) on 4 vCPUs (AMD EPYC).", "Together these used 16 vCPU-minutes."]}}